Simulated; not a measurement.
{"formula": "Sr2NiPd3As4", "space_group": "P-4m2", "property": "band gap", "method": {"name": "HSE06, without phonons or spin–orbit coupling", "program": "dft", "known_error": "In our tests HSE06 closed several narrow gaps, of up to 0.3 eV, and an optical one of 0.75 eV. A zero can also be false where the real crystal has a lower symmetry."}, "values": {"band_gap_eV": 0.0}, "structure": {"cell": {"a": 4.41, "c": 10.002}, "sites": [["Sr", "2g", 0, 0.5, 0.2482], ["Ni", "1a", 0, 0, 0], ["Pd", "1b", 0.5, 0.5, 0], ["Pd", "2g", 0, 0.5, 0.6253], ["As", "1c", 0.5, 0.5, 0.5], ["As", "1d", 0, 0, 0.5], ["As", "2g", 0, 0.5, 0.8792]], "relaxed_in": "r²SCAN", "starting_structure": "a calculated one from the Alexandria database"}, "ground_state": {"method": "r²SCAN", "program": "dft", "energy_above_hull_meV_per_atom": 51, "band_gap_eV": 0.0, "magnetic_order": "none"}, "run_times": {"this_property": ["HSE06 single point with band energies (10 atoms, 72 k-points, bands at 4 k-points): 32 s on 16 vCPUs (AMD EPYC)."]}}